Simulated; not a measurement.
{"formula": "NbRuB", "space_group": "Pmma", "property": "surface energy and work function", "of": {"face": "(0 0 1)", "termination": "B, with 2 Ru at 0.78 Å beneath it as cut"}, "method": {"name": "r²SCAN on a slab", "program": "dft", "known_error": "In our r²SCAN tests, work functions were 0.2 eV too low on average and up to 0.7 (37 faces of 16 crystals), and five elements' mean surface energies within 21% of measurement; compounds' are untested."}, "notes": ["The surface stress is rough: in our test on one face of a metal, it went from 0.8 to 1.9 N/m with the mesh and the thickness.", "The cut isn't flat, but goes round some atoms.", "The slab is bare and stoichiometric. A learned potential (PET-OMat) chose its cut and starting positions, from which r²SCAN relaxed it. A reconstruction may have been missed, and no other thickness was tried."], "caution": "The crystal's structure or ground state is in some doubt; see the notes after the results.", "structure": {"cell": {"a": 10.908, "b": 3.149, "c": 6.369}, "sites": [["Nb", "2e", 0.25, 0, 0.1434], ["Nb", "4i", 0.0439, 0, 0.7771], ["Ru", "2f", 0.25, 0.5, 0.7966], ["Ru", "4j", 0.1254, 0.5, 0.4273], ["B", "2e", 0.25, 0, 0.5491], ["B", "4j", 0.0826, 0.5, 0.0493]], "relaxed_in": "r²SCAN", "starting_structure": "a calculated one from the Materials Project", "slab": {"atoms": 36, "thickness_A": 12.7, "surface_cell": {"a": 3.15, "b": 10.91, "gamma": 90.0}}}, "values": {"surface_energy_J_per_m2": 3.13, "work_function_eV": 4.82, "tensile_surface_stress_averaged_over_directions_N_per_m": 2.3, "outer_atoms_move_out_from_slab_middle_A": {"B": -0.28}}, "ground_state": {"method": "r²SCAN", "program": "dft", "energy_above_hull_meV_per_atom": 9, "magnetic_order": "none"}, "notes_on_the_results": {"notes": ["The cut breaks 23.3 Nb–Ru (2.87 Å), 17.5 Ru–Ru (2.72 to 2.89 Å), 11.6 Nb–B (2.68 Å) and 11.6 Ru–B (2.23 Å) bonds per nm², for the two new faces together.", "The remaining notes are on the crystal's structure and ground state.", "Learned potentials relaxed some other structures of this formula and put them higher, and DFT didn't calculate them, so one may still be lower."]}, "run_times": {"this_property": ["The learned potential PET-OMat, first guess at the structure, which DFT may not use (18 atoms): 9 s on 4 vCPUs (AMD EPYC).", "The learned potential PET-OMat, screening and relaxations of candidate slabs, 3 runs (at most 112 atoms): from 66 s (1 face) to 3.7 min (13 faces) on 16 vCPUs (AMD EPYC), summing to 6.0 min.", "r²SCAN relaxation in a fixed cell (90 atoms, 18 k-points, cell with vacuum, 7 steps): 3.3 min on 16 vCPUs (Intel Xeon).", "r²SCAN relaxation in a fixed cell, 2 runs (cell with vacuum): 1.9 min (18 atoms, 72 k-points, 7 steps) and 4.4 min (36 atoms, 48 k-points, 6 steps) on 4 vCPUs (Intel Xeon).", "r²SCAN single point (90 atoms, 32 k-points, cell with vacuum): 6 s on one H100 GPU.", "r²SCAN single point, 5 runs: from 38 s (18 atoms, 990 k-points) to 2.5 min (18 atoms, 960 k-points) on 4 vCPUs, summing to 7.2 min.", "r²SCAN relaxation in a fixed cell (36 atoms, 36 k-points, cell with vacuum, 6 steps): 63 s on 16 vCPUs (AMD EPYC).", "r²SCAN single point, 2 runs (36 atoms): 57 s (540 k-points) and 67 s (90 k-points, cell with vacuum) on 16 vCPUs (AMD EPYC).", "Together these used 4.2 vCPU-hours and 6 s of an H100.", "These runs were for 4 cuts of its faces together."]}}